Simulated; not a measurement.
{"formula": "TlAcI", "space_group": "P-3m1", "property": "refractive index and optical absorption", "method": {"name": "r²SCAN+rVV10 by independent particles, moved to HSE06's gap, without excitons, local fields, phonons or spin–orbit coupling", "program": "dft", "known_error": "In our tests on 54 crystals with direct gaps over 1.2 eV, it missed the refractive index measured below the gap by 3% on average, while Abbe numbers were about a quarter too high, and absorption near the edge was often only half the measured."}, "notes": ["Local fields would lower the index and the absorption most for light polarised perpendicular to its layers. In our tests on four layered semiconductors, that index less the one within the layers was 0.2 to 0.6 too high, so a large birefringence may be half the real one, and a small one many times too small or of the wrong sign. If p, d or f levels of Tl and I form a band edge, spin–orbit coupling mixes them, which can brighten a weak or forbidden transition, though not one that parity forbids, and can shrink the spread between polarisations.", "In our tests on five halides of Tl or Pb, HSE06's gap with the coupling was 0.4 to 1.0 eV narrower than the measured one.", "The remaining notes are on the crystal's structure and ground state.", "With spin–orbit coupling a gap in r²SCAN+rVV10 is usually too narrow, so it needn't be nearer the real one than the gap without."], "caution": "Some of these results are doubtful; see the notes after them.", "values": {"refractive_index_at_long_wavelengths": 3.51, "electronic_permittivity": 12.3, "refractive_index_at_589_nm": 3.23, "refractive_index_at_589_nm_by_polarisation": {"across c": 3.18, "along c": 3.79}, "birefringence_at_long_wavelengths": 0.491, "birefringence_at_589_nm": 0.606, "abbe_number": null, "onset_of_direct_absorption_at_1_per_μm_eV": 1.15, "onset_above_band_gap_eV": 0.55, "onset_of_direct_absorption_at_10_per_μm_eV": 1.59, "direct_absorption_at_589_nm_per_μm": 60, "efficiency_of_an_ideal_solar_cell_0.5_μm_thick_by_direct_absorption_percent": 13.4}, "structure": {"cell": {"a": 4.813, "c": 11.821}, "sites": [["Tl", "2d", "1/3", "2/3", 0.0456], ["Ac", "2c", 0, 0, 0.193], ["I", "2d", "1/3", "2/3", 0.6364]], "relaxed_in": "r²SCAN+rVV10", "starting_structure": "a calculated one from the Open Quantum Materials Database"}, "ground_state": {"method": "r²SCAN+rVV10", "program": "dft", "energy_above_hull_meV_per_atom": 0, "magnetic_order": "none"}, "notes_on_the_results": {"notes": ["Every transition is moved up by 0.21 eV, which makes the least direct gap 0.73 eV, as in HSE06. The band gap in HSE06 is 0.60 eV, and without phonons nothing is absorbed between the two.", "The transition across r²SCAN+rVV10's least direct gap, at A, is weak: its Kane energy 2|p|²/m is 0.22 eV, as a mean over polarisations (0.00 across c and 0.67 along c). The first transition at that point whose mean Kane energy is 1 eV or more lies 0.42 eV higher.", "Direct absorption that is under 1 per μm, but can still matter in a thick piece, begins at the least direct gap of 0.73 eV.", "Some polarisation reaches 1 per μm at 1.15 eV, and at 1.26 eV all of them do, a spread of 0.11 eV. By axis, it is first reached at 1.15 eV across c and 1.26 eV along c.", "Up to 8 eV, the mean ε₂, smoothed by 0.1 eV, has peaks of 20 at 2.0 eV, 6.5 at 5.2 eV and 5.9 at 6.0 eV.", "Light of 589 nm lies above the direct gap, so the index there is the real part of a complex one, which we haven't tested and which can change fast with the wavelength. The mean index doesn't rise from 656 nm to 486, where it is 4.51 and 3.00, so it has no Abbe number.", "Sunlight (AM1.5G) offers 62.2 mA/cm² above the band gap of 0.60 eV, of which a film 500 nm thick on a mirror, with no reflection at its front, absorbs 44.8 by direct transitions. With only the radiative loss of a perfect absorber with that gap, a film's efficiency would be 13.4%.", "Where absorption is strong near so narrow a direct gap, a small error in that gap changes the index greatly, even at long wavelengths. So the index, the permittivity and any birefringence may be far off.", "Spin–orbit coupling, which is left out, narrows the least direct gap by 0.19 eV, and may move the onsets by as much. A solar cell's efficiency could be far from this one.", "The onsets share the error of HSE06's gap. In our tests on 27 semiconductors to which it gave under 1 eV, HSE06 missed the measured gap by 0.2 eV on average.", "The remaining notes are on the crystal's structure and ground state.", "The crystal's relaxation began in space group C2/m with 6 atoms in the primitive cell, and ended within 0.03 Å of the higher symmetry of space group P-3m1.", "In r²SCAN+rVV10, a gap as narrow as this crystal's is often half the real one, or less."]}, "run_times": {"this_property": ["HSE06 single point with band energies (6 atoms, 72 k-points, bands at 2 k-points): 59 s on 16 vCPUs (Intel Xeon).", "r²SCAN+rVV10 single point with independent-particle optics, 2 runs (6 atoms, 144 k-points): 72 s (1 k-point for the optics, 36 empty bands) and 20 min (65 empty bands, k·p interpolation between the k-points) on 4 vCPUs (Intel Xeon).", "Together these used 1.7 vCPU-hours."]}}